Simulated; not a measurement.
{"formula": "Na2CeYO4", "space_group": "P2/m", "property": "relaxed structure and formation energy", "method": {"name": "r²SCAN+U (U = 1 eV on Ce)", "program": "dft", "known_error": "On oxides and halides of Ce and uranium in our tests, it missed measured formation enthalpies by 0.04 eV per atom on average."}, "notes": ["A learned potential took the relaxation's first steps, and DFT finished it. No distortion of lower symmetry was looked for, except any that an order of spins or orbitals brings, so the crystal may be unstable against one.", "The hull is built from a list of measured and predicted phases of these elements, in the same method. Most of those were relaxed by a learned potential and then loosely by DFT, which in a few left the potential's cell as it was.", "The energies of the metals with a U, and of O₂, F₂ and Cl₂, each have a shift that is fitted to measured formation enthalpies.", "A label such as Na1 counts that element's sites, in the structure's order.", "The formation energy is relative to bcc Na, Ce's fitted energy, hcp Y (ferromagnetic in r²SCAN, unlike the real metal; the moments lower that metal by about 40 meV per Y atom) and O₂'s fitted energy.", "Our list of phases has no other structure of this formula, so none was compared.", "The electrons with a U may settle in several states, and this is the lowest that a search found in this cell. The moment on Ce is the spin alone, without the orbital moment, which opposes the spin and is usually larger.", "Its gap is called direct or indirect in the zone of the magnetic cell, which is twice as large as the crystal's primitive cell and folds its bands.", "In our tests on UO₂, CeO₂ and CeF₃, the gap in r²SCAN+U was about 1 to 3 eV too narrow (against the measured gaps in Chen and Kaltsoyannis, J. Phys. Chem. C 126, 11426, 2022; Lukens et al., Chemical Science, 2023; and Itoh et al., Journal of Luminescence, 2009).", "r²SCAN+U can choose the wrong magnetic order, or give one to a crystal that really has none."], "structure": {"cell": {"a": 5.885, "b": 3.497, "c": 6.082, "beta": 110.22}, "sites": [["Na", "1a", 0, 0, 0], ["Na", "1f", 0, 0.5, 0.5], ["Ce", "1e", 0.5, 0.5, 0], ["Y", "1g", 0.5, 0, 0.5], ["O", "2m", 0.2825, 0, 0.7485], ["O", "2n", 0.2856, 0.5, 0.2712]], "relaxed_in": "r²SCAN+U (U = 1 eV on Ce)", "before_relaxation": {"source": "a calculated one from the Alexandria database", "space_group": "P2/m", "cell": {"a": 5.972, "b": 3.51, "c": 6.09, "beta": 109.84}, "sites": [["Na", "1a", 0, 0, 0], ["Na", "1f", 0, 0.5, 0.5], ["Ce", "1e", 0.5, 0.5, 0], ["Y", "1g", 0.5, 0, 0.5], ["O", "2m", 0.2842, 0, 0.7531], ["O", "2n", 0.2875, 0.5, 0.2693]]}}, "values": {"formation_energy_eV_per_atom": -3.026, "energy_above_hull_meV_per_atom": 37, "band_gap_eV": 1.6, "gap_is_direct": true, "least_direct_gap_eV": 1.6, "density_g_per_cm3": 4.79, "volume_Å3_per_atom": 14.68, "magnetic_order": "antiferromagnetic", "kind_of_order_is_decided_in_this_method": true, "net_moment_μB_per_formula_unit": 0.0, "dimensions_of_bonding": 3, "is_polar": false, "nearest_neighbours_Å": {"Y–O": 2.29, "Ce–O": 2.38, "Na–O": 2.52}, "neighbours": {"Na1": "6 O (4 at 2.59 and 2 at 2.62 Å) [NaO₆ octahedron, angles 85 to 95°]", "Na2": "6 O (4 at 2.52 and 2 at 2.53 Å) [NaO₆ octahedron, angles 84 to 96°]", "Ce": "6 O (4 at 2.38 and 2 at 2.40 Å) [CeO₆ octahedron, angles 81 to 99°]", "Y": "6 O (2 at 2.29 and 4 at 2.32 Å) [YO₆ octahedron, angles 82 to 98°]", "O1": "1 Y at 2.29 Å, 2 Ce at 2.38 Å and 3 Na (2 at 2.52 and 1 at 2.62 Å)", "O2": "2 Y at 2.32 Å, 1 Ce at 2.40 Å and 3 Na (1 at 2.53 and 2 at 2.59 Å)"}, "shortest_distances_of_other_pairs_Å": {"Na–Ce": 3.42, "Na–Y": 3.42, "Na–Na": 3.5, "Ce–Ce": 3.5, "Y–Y": 3.5, "Ce–Y": 3.51}, "lowest_mixture_of_other_formulas": [{"formula": "NaCeO2", "space_group": "I4_1/amd", "share_of_atoms": 0.5, "formation_energy_eV_per_atom": -2.999, "structure_is_from": "the Materials Project"}, {"formula": "NaYO2", "space_group": "C2/c", "share_of_atoms": 0.5, "formation_energy_eV_per_atom": -3.127, "structure_is_from": "the Materials Project"}], "energy_above_that_mixture_meV_per_atom": 37}, "notes_on_the_results": {"notes": ["The lowest orders that were compared lie within 1 meV per magnetic atom of each other, so in this method the crystal would order only below about 10 K, if at all, unless other pairs of spins couple more strongly.", "Through its 6 O, Na1 shares edges with 6 Na, 4 Ce and 2 Y, and corners with 6 Y. Through its 6 O, Na2 shares edges with 6 Na, 2 Ce and 4 Y, and corners with 6 Ce. Through its 6 O, Ce shares edges with 6 Na, 2 Ce and 4 Y, and corners with 6 Na. Through its 6 O, Y shares edges with 6 Na, 4 Ce and 2 Y, and corners with 6 Na.", "Occupations of the f shells' natural orbitals, out of 1 for each spin, with U = 1 eV on Ce: Ce, majority 0.98, 0.05, 0.04, 0.03, 0.01 × 3 and minority 0.04, 0.03 × 2, 0.01 × 3, 0.00."]}, "run_times": {"relaxation_and_ground_state": ["The learned potential PET-MAD, first guess at the structure, which DFT may not use (8 atoms): 12 s on 4 vCPUs (Intel Xeon).", "r²SCAN+U single point, 18 runs: from 7 s (8 atoms, 54 k-points, light settings) to 48 s (8 atoms, 80 k-points, spin-polarised) on 4 vCPUs (Intel Xeon), summing to 7.8 min.", "r²SCAN+U single point, 4 runs (spin-polarised): from 21 s (32 atoms, 16 k-points, light settings) to 47 s (8 atoms, 360 k-points) on 16 vCPUs (Intel Xeon), summing to 2.3 min.", "r²SCAN+U search for the lowest filling of the orbitals, 2 runs (spin-polarised, light settings): 18 s (8 atoms, 30 k-points) and 33 s (16 atoms, 16 k-points) on 4 vCPUs (Intel Xeon).", "r²SCAN+U relaxation (8 atoms, 80 k-points, spin-polarised, 8 steps): 23 s on 16 vCPUs (AMD EPYC).", "r²SCAN+U single point with band energies, 2 runs (16 atoms, 180 k-points, spin-polarised): 17 s (bands at 83 k-points) and 29 s (bands at 15 k-points) on 16 vCPUs.", "Together these used 91 vCPU-minutes."]}}